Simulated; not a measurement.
{"formula": "Ba4Ca5", "space_group": "I4/mmm", "property": "Bader charges", "method": {"name": "r²SCAN, with Bader's analysis of the density", "program": "our DFT code", "known_error": "In our tests on over 100 crystals, our DFT code's and VASP's mean charges of an element differed by 0.01 e in the median, and by about 0.3 e at most, in perchlorates, where our DFT code's match a calculation with all the electrons."}, "notes": ["A Bader charge is not an oxidation state: in a salt it's usually smaller, and in an alloy it also counts how the atoms share the space.", "Our own script averages the atoms' charges, and gives any maximum of the density on a bond between two like atoms of a non-metal or metalloid to those atoms."], "caution": "Some of these results are doubtful; see the notes after them.", "values": {"mean_charges_e": null}, "structure": {"cell": {"a": 12.537, "c": 6.153}, "sites": [["Ba", "8i", 0.3213, 0, 0], ["Ca", "2a", 0, 0, 0], ["Ca", "8h", 0.3426, 0.3426, 0]], "relaxed_in": "r²SCAN", "starting_structure": "a calculated one from the Alexandria database"}, "ground_state": {"method": "r²SCAN", "program": "our DFT code", "energy_above_hull_meV_per_atom": 36, "magnetic_order": "antiferromagnetic"}, "notes_on_the_results": {"notes": ["A run for this analysis departs from the ground state's: a moment differs by 0.24 μB. So one of the two isn't converged, or they are in different states. For that reason its figures, which follow, don't count as the crystal's values.", "Bader charges, in e, as each element's mean: Ba +0.46 and Ca −0.37.", "The atoms' regions have mean volumes, in Å³, of: Ba 50.0 and Ca 56.7.", "The remaining notes are on the crystal's structure and ground state.", "Only some starts reach its moments, and DFT often gives such a metal moments that the real one lacks, so this one's may not be real.", "In its magnetic order, a distortion strains the crystal by up to 0.3% and shifts atoms by up to 0.01 Å, which is averaged out in the structure that is given."]}, "run_times": {"this_property": ["Our DFT code, r²SCAN single point with Bader charges, 2 runs (18 atoms, 96 k-points, spin-polarised): 5.2 to 20 min each on 16 vCPUs (AMD EPYC)."]}}